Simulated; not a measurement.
{"formula": "C2H3O3PPb", "space_group": "R-3", "property": "band gap under pressure", "method": {"name": "r²SCAN+rVV10, from cells of slightly less and more volume with the shape and atoms relaxed, at 0 K", "program": "dft", "known_error": "In our tests of r²SCAN on nine mostly stiff crystals without moments, the gap's dE/d ln V was on average 1.0 eV from the measured one and its dE/dP 7 meV per GPa, though a soft crystal's error per GPa can be many times that."}, "notes": ["The slopes leave out spin–orbit coupling, which can change them.", "The remaining notes are on the crystal's structure and ground state.", "The gap in r²SCAN+rVV10 is typically 20 to 30% too narrow, by our tests."], "structure": {"cell": {"a": 19.703, "c": 6.841}, "sites": [["Pb", "18f", 0.0487, 0.4464, 0.3603], ["H", "18f", 0.0267, 0.0761, 0.3141], ["H", "18f", 0.0359, 0.8973, 0.8329], ["H", "18f", 0.0901, 0.8755, 0.3521], ["C", "18f", 0.0174, 0.1212, 0.2505], ["C", "18f", 0.0705, 0.1968, 0.2708], ["P", "18f", 0.0578, 0.4516, 0.8382], ["O", "18f", 0.009, 0.4045, 0.0137], ["O", "18f", 0.0159, 0.761, 0.9468], ["O", "18f", 0.0117, 0.474, 0.6973]], "relaxed_in": "r²SCAN+rVV10", "starting_structure": "a measured one from the Crystallography Open Database"}, "values": {"gap_slope_with_pressure_meV_per_GPa": -138, "gap_slope_with_log_volume_eV": 2.45, "least_direct_gap_slope_with_log_volume_eV": 1.77, "hydrostatic_bulk_modulus_GPa": 17.7}, "ground_state": {"method": "r²SCAN+rVV10", "program": "dft", "energy_above_hull_meV_per_atom": 142, "band_gap_eV": 4.15, "band_gap_with_spin_orbit_eV": 4.11, "magnetic_order": "none"}, "notes_on_the_results": {"notes": ["With 2% less and more volume (steps of 0.02 in ln V), and the shape and atoms relaxed, the pressure changes by +0.38 and −0.33 GPa, which is a bulk modulus of 17.7 GPa. Each 1% of volume changes a by 0.44% and c by 0.12%.", "The r²SCAN+rVV10 gap changes by −46 meV when squeezed and by +52 meV when stretched, so dE/d ln V is 2.45 eV and dE/dP is −138.2 meV per GPa.", "The least direct gap changes by −33 meV when squeezed and by +38 meV when stretched, so its dE/d ln V is 1.77 eV and its dE/dP is −99.8 meV per GPa."]}, "run_times": {"this_property": ["r²SCAN+rVV10 relaxation in a fixed cell, 5 runs (60 atoms, 54 k-points): from 24 s (2 steps) to 82 s (10 steps) on 16 vCPUs (AMD EPYC), summing to 4.1 min.", "r²SCAN+rVV10 single point with band energies, 3 runs (60 atoms, 16 k-points, bands at 12 k-points): 14 to 15 s each on 16 vCPUs (AMD EPYC), summing to 43 s.", "Together these used 77 vCPU-minutes."]}}